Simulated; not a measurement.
{"formula": "Zr2B", "space_group": "R-3m", "property": "electron–phonon coupling and superconductivity", "method": {"name": "Harmonic phonons and their coupling to the electrons by linear response in r²SCAN, without spin–orbit coupling, and then the isotropic Eliashberg equations, with an assumed μ* of 0.13, the conventional value (arXiv:cond-mat/9604124), which we take at the phonons' root mean square energy", "program": "dft", "known_error": "In our tests on 39 superconductors it gave 0.3 to 5.5 times the measured transition temperature, and typically 1.3 times, on 20 its λ was typically 1.5 times the value inferred from experiment, and a few metals that hardly superconduct, or don't, got transitions of up to 12 K."}, "notes": ["The mesh of phonons stands for a supercell 13 Å wide. The electrons' smearing of 0.4 eV, with which the phonons were calculated, can hide a weak charge-density wave. For the sums over the Fermi surface, the phonons and their coupling were interpolated onto a much denser mesh.", "Our own script gets the gap at 0 K, which is Δ and not 2Δ, from the isotropic transition by Mitrović's fit, the coherence length from that gap, and the penetration depth from λ and the plasma energy, as means over directions for a crystal without defects."], "caution": "Some of these results are doubtful; see the notes after them.", "values": {"electron_phonon_coupling_lambda": 0.53, "lambda_by_the_element_that_moves": {"Zr": 0.51, "B": 0.02}, "three_lowest_branches_share_of_lambda_percent": 53, "most_strongly_coupled_share_of_the_zone_that_gives_half_of_lambda_percent": 35, "superconducting_temperature_K": 1.6, "superconducting_temperature_at_other_mu_star_K": {"0.10": 2.5, "0.16": 0.91}, "superconducting_temperature_anisotropic_K": 1.8, "superconducting_temperature_by_mcmillans_formula_K": 1.8, "superconducting_temperature_by_allen_and_dynes_formula_K": 1.8, "superconducting_gap_meV": 0.24, "gap_spread_percent": 75, "london_penetration_depth_nm": 66, "coherence_length_nm": 230, "sommerfeld_coefficient_with_phonon_enhancement_mJ_per_K2_per_mol_of_formula_units": 5.7, "states_of_both_spins_at_fermi_level_per_eV_per_atom": 0.52, "plasma_energy_eV": 3.7, "root_mean_square_fermi_speed_1e6_m_per_s": 0.41, "coupling_weighted_logarithmic_mean_phonon_energy_meV": 15, "coupling_weighted_root_mean_square_phonon_energy_meV": 21, "lambda_times_mean_square_phonon_energy_meV2": 240, "phonon_energy_below_which_half_of_lambda_lies_meV": 13, "highest_phonon_energy_meV": 92}, "structure": {"cell": {"a": 3.203, "c": 34.492}, "sites": [["Zr", "6c", 0, 0, 0.0499], ["Zr", "6c", 0, 0, 0.2035], ["B", "6c", 0, 0, 0.3335]], "relaxed_in": "r²SCAN", "starting_structure": "a calculated one from the Alexandria database"}, "ground_state": {"method": "r²SCAN", "program": "dft", "energy_above_hull_meV_per_atom": 32, "magnetic_order": "none"}, "notes_on_the_results": {"notes": ["The anisotropic transition temperature is from equations that let the gap vary over the Fermi surface, and follow the density of states away from the Fermi level. At a quarter of that temperature, the middle 90% of the states at the Fermi level have gaps of 0.16 to 0.35 meV, a spread of 75% of their mean.", "With an eighth of the points on the mesh for the Fermi surface, λ comes out within 1%, and the transition within 0.1 K. The full mesh's density of states is within 3% of the converged one. The phonons' own mesh wasn't refined. At q = (0, 0, 1.5) and q = (0.5, 0, 0.5) in the reciprocal axes of the cell that is given, where a distortion would double the primitive cell, the phonons are merely interpolated, so an instability there could be missed."]}, "run_times": {"this_property": ["r²SCAN single point, 2 runs (6 atoms): 5 s (98 k-points) and 13 s (1,024 k-points) on 4 vCPUs (AMD EPYC).", "r²SCAN relaxation (6 atoms, 432 k-points, 3 steps): 10 s on 4 vCPUs (AMD EPYC).", "r²SCAN DFPT electron–phonon coupling with its ground state, Boltzmann resistivity and Eliashberg equations (6 atoms, 432 k-points, 16-point q-mesh, 8,192-point fine k- and q-mesh): 6.5 min on 60 vCPUs (AMD EPYC).", "Together these used 6.5 vCPU-hours."]}}